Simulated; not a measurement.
{"formula": "TiCrAlC", "space_group": "P6_3mc", "property": "electric field gradients and quadrupole couplings", "method": {"name": "r²SCAN", "program": "dft", "known_error": "In our tests on 74 crystals, none a known magnet or with a U, 83 quadrupole couplings lay typically 10% from the measured ones, but small ones can be far off, and in four salts with nearly degenerate d orbitals Fe's Mössbauer splittings were mostly 1.6 to 3 times too large."}, "notes": ["The gradients are for atoms at rest. Vzz is the tensor's principal value of largest size. A coupling is the size of eQVzz/h, for the isotope's tabulated quadrupole moment Q (Stone, IAEA, INDC(NDS)-0833, 2021).", "The gradients are those of the magnetic state, whose order, uneven filling of the orbitals or slight distortion can give a site a gradient or an asymmetry that the structure's symmetry forbids. Where it makes a site's atoms differ, the largest is given. An NQR line leaves out the hyperfine field of that order, which would split it.", "The remaining notes are on the crystal's structure and ground state.", "r²SCAN puts the magnetic metals Cr, Fe and Co too low in energy beside many of their compounds, so one that has been made can seem unstable, most of all where that element is among its competing phases.", "r²SCAN can give a metal moments that are too large, or that the real one lacks, and can choose the wrong order."], "caution": "Some of these results are doubtful; see the notes after them.", "values": {"sites": {"Ti": {"Vzz_1e21_V_per_m2": 3.04, "asymmetry": 0.07, "isotope": "49Ti", "quadrupole_coupling_size_MHz": 18.1, "highest_NQR_line_MHz": 3.89}, "Cr": {"Vzz_1e21_V_per_m2": -0.89, "asymmetry": 0.77, "isotope": "53Cr", "quadrupole_coupling_size_MHz": 3.22, "highest_NQR_line_MHz": 1.76}, "Al": {"Vzz_1e21_V_per_m2": -3.87, "asymmetry": 0.1, "Vzz_axis": "along c", "isotope": "27Al", "quadrupole_coupling_size_MHz": 13.7, "highest_NQR_line_MHz": 4.1}, "C": {"Vzz_1e21_V_per_m2": 0.18, "asymmetry": 0.89}}}, "structure": {"cell": {"a": 2.954, "c": 13.215}, "sites": [["Ti", "2b", "1/3", "2/3", 0], ["Cr", "2b", "1/3", "2/3", 0.331], ["Al", "2b", "1/3", "2/3", 0.6731], ["C", "2a", 0, 0, 0.409]], "relaxed_in": "r²SCAN", "starting_structure": "a calculated one from the Open Quantum Materials Database"}, "ground_state": {"method": "r²SCAN", "program": "dft", "energy_above_hull_meV_per_atom": 159, "magnetic_order": "antiferromagnetic"}, "notes_on_the_results": {"notes": ["Among the atoms of Al, Vzz lies along 2 different directions.", "By Löwdin's projections, Al's p orbital along the axis of Vzz holds 1.00 electrons, and the two across it 0.68 each on average. These counts move charge from anions to cations, so they compare only between sites with like neighbours, and to about 0.03 electron. In our tests such counts followed large changes of a gradient, but not always those of about 10%.", "At Ti, Cr and C, a coarser mesh of k-points may change the gradient by up to a quarter, or by 0.04 × 10²¹ V/m² where it is small.", "Where the asymmetry is near 1, Vzz's sign and axis say little.", "The remaining notes are on the crystal's structure and ground state.", "A non-collinear magnetic order, of which none was calculated, is likely to be lower.", "In its magnetic order, a distortion strains the crystal by up to 0.3%, which is averaged out in the structure that is given."]}, "run_times": {"this_property": ["r²SCAN single point with electric field gradients, 2 runs (32 atoms, spin-polarised): 2.4 min (144 k-points) and 2.7 min (252 k-points) on 16 vCPUs (AMD EPYC).", "r²SCAN single point (32 atoms, 400 k-points, spin-polarised): 4.6 min on 16 vCPUs (AMD EPYC).", "Together these used 2.6 vCPU-hours."]}}